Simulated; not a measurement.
{"formula": "LaRh3Zn2", "space_group": "P6/mmm", "property": "plasma frequency and Fermi velocity", "method": {"name": "r²SCAN", "program": "The DFT code and BoltzTraP2 26.3.1", "known_error": "In our tests on 28 metals, its plasma frequencies missed the measured ones by 13% in the median and were mostly too high, most of all in the magnets Fe and FeSn, at 1.7 and 2.6 times the measured."}, "notes": ["BoltzTraP2 interpolated the bands from 1037 irreducible k-points. The sums over the Fermi surface are at 300 K, without spin–orbit coupling. The plasma frequency is Drude's, unscreened. All electrons are taken to have one mean free path λ, which isn't calculated. Correlations that make electrons heavier are left out."], "structure": {"cell": {"a": 5.497, "c": 3.948}, "sites": [["La", "1a", 0, 0, 0], ["Rh", "3g", 0.5, 0, 0.5], ["Zn", "2c", "1/3", "2/3", 0]], "relaxed_in": "r²SCAN", "starting_structure": "a calculated one from the Open Quantum Materials Database"}, "values": {"plasma_frequency_eV": 4.28, "rms_fermi_velocity_1e5_m_per_s": 5.03, "resistivity_times_mean_free_path_1e-16_ohm_m2": 14.6, "lowest_plasma_frequency_eV": 3.46, "highest_plasma_frequency_eV": 5.57, "resistivity_times_mean_free_path_along_best_axis_1e-16_ohm_m2": 9.43, "resistivity_times_mean_free_path_along_worst_axis_1e-16_ohm_m2": 20.0}, "ground_state": {"method": "r²SCAN", "program": "dft", "energy_above_hull_meV_per_atom": 15, "magnetic_order": "none"}, "notes_on_the_results": {"notes": ["The plasma frequency is 3.46 eV in the ab plane and 5.57 along c, with a root mean square of 4.28. On their own k-mesh, these sums have 0.48 states per eV and atom at the Fermi level.", "The resistivity times λ is 20.0 × 10⁻¹⁶ Ω m² in the ab plane and 9.43 along c, with a harmonic mean of 14.6."]}, "run_times": {"this_property": ["r²SCAN single point with band energies, 5 runs (6 atoms, 490 k-points): from 12 s (bands at 84 k-points) to 25 s (bands at 320 k-points) on 4 vCPUs (AMD EPYC), summing to 97 s.", "r²SCAN single point with band energies, 2 runs (6 atoms, 490 k-points): 6 s (bands at 396 k-points) and 11 s (bands at 1,037 k-points) on 16 vCPUs (AMD EPYC).", "BoltzTraP2, band interpolation and Boltzmann transport, 4 runs (6 atoms, 8 bands): from 6 s (84 irreducible k-points) to 14 s (1,037 irreducible k-points) on 4 vCPUs (AMD EPYC), summing to 34 s.", "Together these used 13 vCPU-minutes."]}}